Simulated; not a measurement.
{"formula": "Ni3Pt", "space_group": "Pnma", "property": "Bader charges", "method": {"name": "r²SCAN, with Bader's analysis of the density", "program": "our DFT code", "known_error": "In our tests on over 100 crystals, our DFT code's and VASP's mean charges of an element differed by 0.01 e in the median, and by about 0.3 e at most, in perchlorates, where our DFT code's match a calculation with all the electrons."}, "notes": ["Sites are numbered by element in the order of the structure's list, and are given only where an element's atoms differ by 0.05 e or more.", "A Bader charge is not an oxidation state: in a salt it's usually smaller, and in an alloy it also counts how the atoms share the space.", "Our own script averages the atoms' charges, and gives any maximum of the density on a bond between two like atoms of a non-metal or metalloid to those atoms.", "Electrons between the atoms, as in an electride, count as an atom's unless the density has a maximum there.", "The values leave out spin–orbit coupling.", "The remaining notes are on the crystal's structure and ground state.", "r²SCAN can give a metal moments that are too large, or that the real one lacks, and can choose the wrong order."], "values": {"mean_charges_e": {"Ni": 0.2, "Pt": -0.59}, "charges_of_unlike_sites_e": {"Ni1": 0.16, "Ni2": 0.21}, "mean_basin_volumes_Å3": {"Ni": 10.6, "Pt": 16.3}}, "structure": {"cell": {"a": 4.487, "b": 8.361, "c": 5.13}, "sites": [["Ni", "4c", 0.0815, 0.25, 0.1245], ["Ni", "8d", 0.2417, 0.5015, 0.871], ["Pt", "4c", 0.0783, 0.25, 0.6118]], "relaxed_in": "r²SCAN", "starting_structure": "a calculated one from the Alexandria database"}, "ground_state": {"method": "r²SCAN", "program": "our DFT code", "energy_above_hull_meV_per_atom": 32, "magnetic_order": "ferromagnetic"}, "notes_on_the_results": {"notes": ["The remaining notes are on the crystal's structure and ground state.", "The crystal lies 32 meV per atom above another structure of this formula, one from the Materials Project in space group Pm-3m."]}, "run_times": {"this_property": ["Our DFT code, r²SCAN single point with Bader charges (16 atoms, 448 k-points, spin-polarised): 60 s on 16 vCPUs (AMD EPYC)."]}}